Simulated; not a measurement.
{"formula": "CdGeAs2", "space_group": "I-42d", "property": "sound speeds, the Debye temperature, and rough estimates of the thermal conductivity", "method": {"name": "Christoffel's equation for sound, starting from the crystal as relaxed in revTPSS", "program": "VASP 6.6.1", "run_in": "revTPSS", "by_quantity": ["Debye temperature, longitudinal speed of sound, transverse speed of sound: revTPSS, from the elastic constants"], "in_general": "The elastic constants, from strained cells in the ground state's own method, give the speeds and the Debye temperature. Cahill's model gives the conductivity of a glass, and Slack's formula a rough one for the crystal, with no scattering calculated and the anharmonicity guessed from Poisson's ratio. In our test on 51 measured crystals, with r²SCAN's elastic constants, Slack's was typically off by a factor of 2.6, either way. The ground state's own program gives the stresses. Our own scripts fit the elastic constants to them, and apply the published formulas."}, "values": {"longitudinal_sound_speed_of_a_polycrystal_in_km/s": 4.07, "shear_sound_speed_of_a_polycrystal_in_km/s": 2.2, "Debye_mean_of_the_sound_speeds_in_km/s": 2.43, "highest_sound_speed_in_any_direction_in_km/s": 4.33, "lowest_sound_speed_in_any_direction_in_km/s": 1.71, "acoustic_impedance_of_a_polycrystal_in_MRayl": 22.3, "Debye_temperature_from_the_elastic_constants_in_K": 247, "least_lattice_thermal_conductivity_at_300_K_by_Cahill's_model_in_W/(m_K)": 0.52, "lattice_thermal_conductivity_at_300_K_by_Slack's_formula_in_W/(m_K)": 3.2}, "structure": {"cell": {"a": 5.99, "c": 11.289}, "sites": [["Cd", "4a", 0, 0, 0], ["Ge", "4b", 0, 0, 0.5], ["As", "8d", 0.2779, 0.25, 0.125]], "relaxed_in": "revTPSS", "starting_structure": "a calculated one from the Materials Project"}, "notes_on_the_results": {"notes": ["Sound, from the elastic constants by VASP's revTPSS: in a polycrystal 4.07 km/s lengthwise and 2.20 in shear, from a bulk modulus of 55.4 GPa, a shear modulus of 26.6 GPa and a density of 5.49 g/cm³. Its acoustic impedance is 22.3 MRayl.", "The three waves' speeds in km/s are 3.88, 2.56 and 2.53 along a; 3.60, 2.56 and 2.56 along c. Over all directions they range from 1.71 to 4.33.", "Debye temperature: 247 K, from a mean speed of 2.43 km/s, which is over the single crystal's directions and weights the slowest waves most.", "Cahill's model gives 0.52 W/(m K) at 300 K for the conductivity that its lattice would have as a glass, which is roughly the least that it could have.", "Slack's formula gives 3.2 W/(m K) at 300 K, for 8 atoms in the primitive cell and a Grüneisen parameter of 1.73, which is only guessed from Poisson's ratio, 0.29. No scattering of phonons was calculated."]}, "run_times": {"this_calculation": ["The learned potential PET-OMat, finite-difference Hessian to precondition DFT's relaxation, 4 runs (8 atoms): 8 to 9 s each on 4 vCPUs (Intel Xeon), summing to 34 s.", "VASP, revTPSS relaxation in a fixed cell for the elastic constants, 4 runs (8 atoms, 12×12×12 k-mesh, 3 steps): 14 to 45 min each on 32 vCPUs, summing to 1.7 h.", "Together these used 55 vCPU-hours."]}}